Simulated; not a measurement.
{"formula": "LuAgS2", "space_group": "I4_1/amd", "property": "relaxed structure and formation energy", "method": {"name": "r²SCAN", "program": "dft", "known_error": "On compounds other than oxides and halides in our tests, it missed measured formation enthalpies by 0.06 eV per atom and volumes by 1.6% on average. Its competing phases and elements may have used any of our builds. Put on one zero, their energies agreed within 0.13 meV per atom in nine of ten, but about one magnetic run in fifty ended in another state."}, "notes": ["A learned potential took the relaxation's first steps, and DFT finished it. No distortion of lower symmetry was looked for, except any that an order of spins or orbitals brings, so the crystal may be unstable against one.", "The hull is built from a list of measured and predicted phases of these elements, in the same method. Most of those were relaxed by a learned potential and then loosely by DFT, which in a few left the potential's cell as it was.", "In our tests the cohesive energies of 22 transition metals missed by 0.4 eV per atom on average, and a compound carries its elements' errors in proportion.", "The formation energy is relative to fcc Ag, hcp Lu (ferromagnetic in r²SCAN, unlike the real metal; the moments lower that metal by about 25 meV per Lu atom) and orthorhombic S₈.", "r²SCAN puts Cu's and Ag's filled d levels too high, so such a compound's gap is typically 0.6 to 1.1 eV too narrow, and can close."], "structure": {"origin_choice": 2, "cell": {"a": 5.347, "c": 11.778}, "sites": [["Ag", "4a", 0, 0.75, 0.125], ["Lu", "4b", 0, 0.25, 0.375], ["S", "8e", 0, 0.25, 0.1479]], "relaxed_in": "r²SCAN", "before_relaxation": {"source": "a calculated one from the Materials Project", "space_group": "I4_1/amd", "origin_choice": 2, "cell": {"a": 5.327, "c": 11.792}, "sites": [["Ag", "4a", 0, 0.75, 0.125], ["Lu", "4b", 0, 0.25, 0.375], ["S", "8e", 0, 0.25, 0.1486]]}}, "values": {"formation_energy_eV_per_atom": -1.488, "energy_above_hull_meV_per_atom": 25, "cohesive_energy_eV_per_atom": 4.76, "band_gap_eV": 1.18, "gap_is_direct": false, "least_direct_gap_eV": 2.93, "density_g_per_cm3": 6.84, "volume_Å3_per_atom": 21.05, "magnetic_order": "none", "dimensions_of_bonding": 3, "is_polar": false, "nearest_neighbours_Å": {"Lu–S": 2.67, "Ag–S": 2.69}, "neighbours": {"Ag": "6 S (4 at 2.69 and 2 at 3.21 Å) [AgS₆ octahedron, uneven bonds, angles 84 to 96°]", "Lu": "6 S (2 at 2.67 and 4 at 2.69 Å) [LuS₆ octahedron, angles 84 to 96°]", "S": "3 Lu (1 at 2.67 and 2 at 2.69 Å) and 3 Ag (2 at 2.69 and 1 at 3.21 Å)"}, "shortest_distances_of_other_pairs_Å": {"Ag–Lu": 3.78, "Ag–Ag": 3.98, "Lu–Lu": 3.98}, "lowest_mixture_of_other_formulas": [{"formula": "Lu2S3", "space_group": "Fddd", "share_of_atoms": 0.625, "formation_energy_eV_per_atom": -2.325, "structure_is_by_analogy": true}, {"formula": "Ag2S", "space_group": "Cmcm", "share_of_atoms": 0.375, "formation_energy_eV_per_atom": -0.125, "structure_is_from": "the Materials Project"}], "energy_above_that_mixture_meV_per_atom": 12}, "notes_on_the_results": {"notes": ["Through its 6 S, Ag shares edges with 4 Ag and 8 Lu, and corners with 4 Ag (Ag–S–Ag 168°) and 2 Lu. Through its 6 S, Lu shares edges with 8 Ag and 4 Lu, and corners with 2 Ag and 4 Lu (Lu–S–Lu 168°).", "The crystal lies 25 meV per atom above another structure of this formula, one built by analogy in space group Pnma. That structure has a formation energy of −1.512 eV per atom and 21.7 Å³ per atom, and is listed with 16 atoms in its primitive cell. On its own mesh of k-points, that structure's gap is 2.5 eV in r²SCAN.", "No moments survive from a start with parallel spins.", "The band gap is indirect, from the zone-boundary point k = (0.5, 0.5, 0) to Γ. The least direct gap lies at Γ. Here k is in the reciprocal axes of the conventional cell."]}, "run_times": {"relaxation_and_ground_state": ["r²SCAN single point, 2 runs (8 atoms): 7 s (75 k-points, spin-polarised) and 16 s (245 k-points) on 4 vCPUs (Intel Xeon).", "r²SCAN relaxation (8 atoms, 75 k-points, 5 steps): 8 s on 4 vCPUs (Intel Xeon 6975P-C).", "r²SCAN single point with band energies, 3 runs (8 atoms, 75 k-points): from 8 s (bands at 46 k-points) to 14 s (bands at 62 k-points) on 4 vCPUs (Intel Xeon), summing to 30 s.", "Together these used 4.1 vCPU-minutes."]}}